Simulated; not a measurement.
{"formula": "CaCoO3", "space_group": "P-1", "property": "relaxed structure and formation energy", "method": {"name": "r²SCAN+U (U = 2.3 eV on Co)", "program": "dft", "known_error": "On oxides and halides with a U in our tests, it missed measured formation enthalpies by 0.03 eV per atom and volumes by 1% on average. Its competing phases and elements may have used any of our builds. Put on one zero, their energies agreed within 0.13 meV per atom in nine of ten, but about one magnetic run in fifty ended in another state."}, "notes": ["A learned potential took the relaxation's first steps, and DFT finished it. No distortion of lower symmetry was looked for, except any that an order of spins or orbitals brings, so the crystal may be unstable against one.", "The hull is built from a list of measured and predicted phases of these elements, in the same method. Most of those were relaxed by a learned potential and then loosely by DFT, which in a few left the potential's cell as it was.", "The energies of the metals with a U, and of O₂, F₂ and Cl₂, each have a shift that is fitted to measured formation enthalpies.", "A label such as Co1 counts that element's sites, in the structure's order.", "The formation energy is relative to fcc Ca, Co's fitted energy and O₂'s fitted energy.", "Its gap is called direct or indirect in the zone of the magnetic cell, which is twice as large as the crystal's primitive cell and folds its bands.", "In our tests on oxides, the gap in r²SCAN with a U missed measured ones by 0.5 eV on average, and was about as often too wide as too narrow.", "r²SCAN+U can choose the wrong magnetic order, or give one to a crystal that really has none."], "caution": "Some of these results are doubtful; see the notes after them.", "structure": {"cell": {"a": 4.842, "b": 5.177, "c": 5.26, "alpha": 117.68, "beta": 102.16, "gamma": 90.53}, "sites": [["Ca", "2i", 0.2172, 0.6735, 0.3493], ["Co", "1a", 0, 0, 0], ["Co", "1d", 0.5, 0, 0], ["O", "2i", 0.1986, 0.1097, 0.7969], ["O", "2i", 0.2073, 0.6861, 0.8866], ["O", "2i", 0.3354, 0.1903, 0.3112]], "relaxed_in": "r²SCAN+U (U = 2.3 eV on Co)", "before_relaxation": {"source": "a calculated one from the Alexandria database", "space_group": "P-1", "cell": {"a": 4.881, "b": 5.239, "c": 5.376, "alpha": 117.33, "beta": 102.89, "gamma": 90.47}, "sites": [["Ca", "2i", 0.2142, 0.6753, 0.3505], ["Co", "1a", 0, 0, 0], ["Co", "1d", 0.5, 0, 0], ["O", "2i", 0.1929, 0.0965, 0.7879], ["O", "2i", 0.21, 0.6896, 0.9027], ["O", "2i", 0.3385, 0.1997, 0.305]]}}, "values": {"formation_energy_eV_per_atom": -1.893, "energy_above_hull_meV_per_atom": 100, "band_gap_eV": 1.69, "gap_is_direct": false, "least_direct_gap_eV": 1.73, "density_g_per_cm3": 4.31, "volume_Å3_per_atom": 11.33, "magnetic_order": "antiferromagnetic", "kind_of_order_is_decided_in_this_method": true, "net_moment_μB_per_formula_unit": 0.0, "dimensions_of_bonding": 3, "is_polar": false, "nearest_neighbours_Å": {"Co–O": 1.83, "Ca–O": 2.36}, "neighbours": {"Ca": "9 O (6 at 2.36 to 2.50 and 3 at 2.81 to 3.00 Å) and 3 Co (1 at 3.01, 1 at 3.07 and 1 at 3.13 Å) [3 more O at 3.39 to 3.49 Å]", "Co1": "6 O (4 at 1.84 and 2 at 1.91 Å) [CoO₆ octahedron, angles 83 to 97°]", "Co2": "6 O (2 at 1.83, 2 at 1.88 and 2 at 1.93 Å) [CoO₆ octahedron, angles 80 to 100°]", "O1": "2 Co at 1.84 and 1.88 Å (81° apart) and 3 Ca (1 at 2.41, 1 at 2.47 and 1 at 3.00 Å)", "O2": "2 Co at 1.84 and 1.93 Å (80° apart) and 3 Ca (1 at 2.44, 1 at 2.46 and 1 at 2.81 Å)", "O3": "2 Co at 1.83 and 1.91 Å (81° apart) and 3 Ca (1 at 2.36, 1 at 2.50 and 1 at 2.84 Å)"}, "shortest_distances_of_other_pairs_Å": {"Co–Co": 2.42, "Ca–Ca": 3.42}, "lowest_mixture_of_other_formulas": [{"formula": "CaCo2O4", "space_group": "Pmmn", "share_of_atoms": 0.7, "formation_energy_eV_per_atom": -1.879, "structure_is_from": "the Materials Project"}, {"formula": "CaO2", "space_group": "C2/c", "share_of_atoms": 0.3, "formation_energy_eV_per_atom": -2.259, "structure_is_from": "OQMD"}], "energy_above_that_mixture_meV_per_atom": 100}, "notes_on_the_results": {"notes": ["Through its 9 O, Ca shares faces with 1 Ca and 3 Co, edges with 4 Ca and 3 Co, and corners with 6 Ca and 3 Co. Through its 6 O, Co1 shares faces with 4 Ca and 2 Co, edges with 2 Ca, and corners with 2 Ca. Through its 6 O, Co2 shares faces with 2 Ca and 2 Co, edges with 4 Ca, and corners with 4 Ca.", "Another structure of this formula, one built by analogy with a form of CaRhO₃, in space group P2_1/m, lies 1 meV per atom above the crystal, which counts as a tie, and its volume is about 12% smaller.", "The relaxed crystal is itself among the listed phases, one from Alexandria.", "Occupations of the d shells' natural orbitals, out of 1 for each spin, with U = 2.3 eV on Co: Co1, majority 1.00 × 2, 0.99, 0.55, 0.52 and minority 1.00, 0.99, 0.51, 0.37, 0.21; Co2, majority 1.00 × 2, 0.99, 0.55, 0.54 and minority 1.00, 0.99, 0.46, 0.39, 0.21.", "The electrons with a U may settle in several states, and this is the lowest that a search found in this cell."]}, "run_times": {"relaxation_and_ground_state": ["The learned potential PET-OMat, first guess at the structure, which DFT may not use (10 atoms): 9 s on 4 vCPUs (AMD EPYC).", "r²SCAN+U single point, 18 runs: from 8 s (10 atoms, 100 k-points, light settings) to 32 s (10 atoms, 96 k-points, spin-polarised) on 4 vCPUs (AMD EPYC), summing to 6.6 min.", "r²SCAN+U single point, 21 runs (spin-polarised): from 8 s (20 atoms, 50 k-points, light settings) to 67 s (20 atoms, 189 k-points) on 16 vCPUs (AMD EPYC), summing to 6.9 min.", "r²SCAN+U search for the lowest filling of the orbitals, 3 runs (spin-polarised, light settings): from 34 s (20 atoms, 12 k-points) to 2.1 min (10 atoms, 3×3×3 k-mesh) on 4 vCPUs (AMD EPYC), summing to 4.3 min.", "r²SCAN+U relaxation, 5 runs (spin-polarised): from 17 s (10 atoms, 96 k-points, 7 steps) to 46 s (20 atoms, 72 k-points, 13 steps) on 16 vCPUs (AMD EPYC), summing to 2.4 min.", "r²SCAN+U single point with band energies, 3 runs (20 atoms, 189 k-points, spin-polarised): from 32 s (bands at 59 k-points) to 58 s (bands at 177 k-points) on 16 vCPUs (AMD EPYC), summing to 2.0 min.", "Together these used 3.8 vCPU-hours."]}}